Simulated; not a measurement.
{"formula": "Fe2Rh3Pt3", "space_group": "Pmmm", "property": "magnetic ground state among collinear orders", "method": {"name": "r²SCAN", "program": "dft", "known_error": "On metals of V to Ni other than oxides and halides in our tests, it told rightly whether a magnet has a net moment or is an antiferromagnet in 82 of 96, made strong magnets' net moments 14% too large on average, and gave moments to 13 of 22 that have no magnetic order. Its competing phases and elements may have used any of our builds. Put on one zero, their energies agreed within 0.13 meV per atom in nine of ten, but about one magnetic run in fifty ended in another state."}, "notes": ["The moments are spins alone, and a site's is that within a sphere whose radius is about 0.4 of its atom's shortest bond.", "A label such as Rh1 counts that element's sites, in the structure's order.", "The values with spin–orbit coupling rest on a further run, with no atom moved and the spins started along c. All the others leave it out.", "The polarisation is averaged over about 0.1 eV.", "Moments that are too large can reverse the polarisation's sign, as they do in iron.", "In our tests r²SCAN made most magnetic metals' net moments too large, a few by over half. A weak moment can be several times too large, and even a large one may not be real."], "caution": "Some of these results are doubtful; see the notes after them.", "structure": {"cell": {"a": 3.833, "b": 3.856, "c": 7.612}, "sites": [["Fe", "2q", 0, 0, 0.2461], ["Rh", "1b", 0.5, 0, 0], ["Rh", "1d", 0.5, 0, 0.5], ["Rh", "1e", 0, 0.5, 0], ["Pt", "1g", 0, 0.5, 0.5], ["Pt", "2t", 0.5, 0.5, 0.2478]], "relaxed_in": "r²SCAN", "starting_structure": "a calculated one from the Alexandria database"}, "values": {"magnetic_order": "ferromagnetic", "kind_of_order_is_decided_in_this_method": true, "net_moment_μB_per_formula_unit": 8.74, "magnetisation_T": 0.91, "site_moments_μB": {"Fe": 3.47, "Rh1": 0.51, "Rh2": 0.47, "Rh3": 0.48, "Pt1": 0.24, "Pt2": 0.24}, "spin_polarisation_at_fermi_level_percent": 22, "with_spin_orbit": {"sizes_of_spin_moments_μB": {"Fe": 3.46, "Rh": 0.44, "Pt": 0.22}, "net_spin_moment_μB_per_formula_unit": 8.53}, "without_it_on_the_same_k_points": {"sizes_of_spin_moments_μB": {"Fe": 3.46, "Rh": 0.44, "Pt": 0.22}, "net_spin_moment_μB_per_formula_unit": 8.54}, "list_of_orders": [{"order": "parallel spins", "energy_meV_per_magnetic_atom": 0}, {"order": "spins opposed in none of the Fe–Fe pairs at 3.75 Å, all at 3.83 Å and 2/3 at 3.86 Å", "energy_meV_per_magnetic_atom": 59}, {"order": "spins opposed in none of the Fe–Fe pairs at 3.75 Å, none at 3.83 Å and all at 3.86 Å", "energy_meV_per_magnetic_atom": 63}, {"order": "spins opposed in none of the Fe–Fe pairs at 3.75 Å, none at 3.83 Å and 1/3 at 3.86 Å", "energy_meV_per_magnetic_atom": 65}, {"order": "spins opposed in all of the Fe–Fe pairs at 3.75 Å, none at 3.83 Å and none at 3.86 Å", "energy_meV_per_magnetic_atom": 71}]}, "ground_state": {"method": "r²SCAN", "program": "dft", "energy_above_hull_meV_per_atom": 0}, "notes_on_the_results": {"notes": ["By their coarse meshes of k-points, the list's energies can be several meV off.", "This is the lowest state found from 18 collinear starts. The list's distances and energies, per Fe, are from rougher runs with fewer k-points, on the structure relaxed from parallel spins. With the two compared states relaxed and with the full k-points, the best other state lies 58 meV per Fe higher. The list leaves out further states, from +71 up."]}}